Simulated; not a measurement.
{"material": "amorphous Ge₂₅Se₆₃Te₁₂", "nominal_atomic_percent": {"Ge": 25.0, "Se": 63.0, "Te": 12.0}, "how_its_cells_were_made": "A learned potential (a NEP) cooled 6 melts of about 100 atoms (starting temperature 1200 K) at 0.7 K/ps, under 0.3 GPa, and another, PET-MAD, annealed them. VASP, in r²SCAN+rVV10 without spin, then relaxed each glass's atoms and volume at 0 K. The melts were cooled under a load, which was chosen to bring six trial glasses near their measured densities. So fast a quench leaves more disorder than a real glass has, and the composition may really crystallise or unmix.", "cell": "Number 4 of 6. One cell's values scatter about the glass's.", "atoms_in_the_cell": {"Ge": 25, "Se": 63, "Te": 12}, "structure": {"method": "A learned potential's quench, last relaxed in r²SCAN+rVV10 by our DFT code.", "cubic_cell_side_angstrom": 14.89, "positions_angstrom": {"Ge": [[11.0, 11.17, 4.42], [6.22, 5.92, 10.09], [6.27, 0.86, 1.1], [14.14, 5.87, 9.14], [4.78, 6.49, 13.61], [0.64, 14.85, 6.35], [1.65, 12.52, 12.38], [9.82, 9.35, 1.61], [3.03, 1.74, 7.24], [8.77, 10.3, 7.09], [6.4, 11.21, 8.84], [4.6, 4.8, 7.77], [10.44, 0.24, 9.43], [11.04, 10.1, 13.08], [5.53, 12.96, 3.15], [3.88, 12.1, 10.35], [2.47, 6.9, 0.73], [9.25, 4.97, 5.59], [10.41, 13.45, 12.08], [8.17, 2.69, 14.43], [9.14, 6.93, 7.96], [6.85, 9.97, 1.74], [13.35, 13.06, 14.23], [5.29, 0.71, 4.5], [13.08, 13.19, 5.47]], "Se": [[2.0, 11.15, 14.28], [8.3, 4.97, 0.17], [14.71, 14.0, 12.54], [10.28, 8.28, 14.42], [8.0, 8.02, 2.4], [11.85, 13.36, 10.19], [11.52, 9.35, 10.9], [5.61, 13.47, 0.83], [6.62, 8.01, 13.61], [14.12, 4.09, 7.56], [13.23, 0.18, 6.9], [7.64, 6.64, 6.15], [4.31, 5.39, 0.78], [10.45, 1.65, 5.92], [2.78, 3.55, 8.68], [8.77, 0.03, 11.19], [1.7, 11.15, 10.42], [8.51, 2.74, 5.13], [5.34, 1.67, 6.66], [9.59, 14.73, 7.21], [0.38, 5.93, 1.32], [11.52, 13.39, 3.68], [5.38, 10.67, 3.48], [5.09, 2.21, 2.68], [14.1, 8.0, 8.02], [12.34, 11.14, 6.38], [11.76, 9.46, 2.96], [13.03, 10.7, 14.2], [13.75, 7.25, 5.81], [11.32, 14.27, 14.14], [5.34, 4.84, 12.02], [4.73, 12.78, 8.25], [2.74, 8.84, 2.07], [6.56, 9.47, 7.24], [5.94, 1.99, 13.95], [8.61, 1.13, 1.32], [4.5, 4.86, 5.36], [10.4, 5.74, 3.66], [1.66, 1.83, 5.28], [12.37, 5.78, 10.77], [7.22, 14.22, 4.3], [5.57, 10.53, 10.95], [13.17, 7.81, 11.61], [1.3, 6.11, 10.3], [8.72, 11.44, 1.43], [1.97, 14.77, 8.3], [8.66, 11.94, 8.81], [11.48, 2.37, 9.45], [5.56, 9.83, 14.63], [10.55, 5.06, 7.57], [4.54, 7.2, 5.07], [6.62, 4.0, 8.76], [9.58, 2.81, 12.51], [0.28, 2.36, 11.07], [3.56, 13.86, 11.91], [3.63, 13.94, 4.17], [10.54, 8.78, 7.46], [4.52, 6.95, 8.75], [2.69, 7.61, 13.34], [8.71, 11.07, 4.86], [13.27, 3.02, 14.88], [9.21, 11.5, 12.62], [0.51, 12.91, 5.0]], "Te": [[2.1, 13.15, 0.94], [0.99, 4.47, 12.27], [0.82, 2.16, 0.2], [14.35, 13.25, 1.73], [12.67, 2.18, 11.71], [2.19, 7.99, 4.41], [8.32, 7.38, 10.4], [10.48, 4.97, 13.66], [11.98, 2.12, 2.0], [0.63, 5.42, 5.85], [1.27, 3.81, 2.35], [12.38, 4.15, 3.8]]}}, "density": {"method": "The volume that VASP's r²SCAN+rVV10 gave after the learned potential's quench.", "known_error": "It was about 4% under the measured density in 32 chalcogenide glasses and films.", "g_per_cm3": 4.19}, "thermal_conductivity": {"method": "Calculated by the harmonic theory of Allen and Feldman, in r²SCAN+rVV10 without spin, by our plane-wave PAW DFT code. That relaxed the cell's atoms again at its volume, to 0.003 eV/Å, and found its force constants by perturbation theory, at 300 eV and Γ. They were interpolated to 4×4×4 wavevectors, with the long-ranged forces of the Born charges. A mode's diffusivity sums its couplings to the others by the heat flux, and we gave that sum's delta function a Gaussian's standard deviation of 0.37 meV, which is four spacings of the lower half of the modes. The modes have Bose–Einstein statistics, and the structure is frozen at every temperature. Anharmonicity, the long free paths of sound waves, any electrons' heat and a film's interfaces are left out.", "known_error": "It usually reads low, and it failed its check on changes. For about 35 chalcogenide glasses and films at room temperature, it gave a median of about 0.75 of the measured value, and 0.6 to 1.15 for eight in ten. Most bulk selenides read about 0.7, as did Ge₂Sb₂Te₅, the best-measured film, while one laboratory's films and two Te-rich glasses mostly read high. It followed the changes among bulk Ge–Ga–Se glasses, but among like tellurides it did worse than assuming none. Other temperatures are unchecked, and many such glasses soften or crystallise below 600 K.", "at_300_k_w_per_m_k": 0.134, "along_x_y_and_z_at_300_k_w_per_m_k": [0.153, 0.117, 0.132], "by_temperature_w_per_m_k": {"100 K": 0.118, "150 K": 0.127, "200 K": 0.13, "250 K": 0.133, "300 K": 0.134, "400 K": 0.135, "500 K": 0.136, "600 K": 0.136}}, "dielectric_response": {"method": "Perturbation theory in r²SCAN+rVV10 by our DFT code, on one shifted k-point, with the ions' part from the harmonic modes at Γ. One soft mode can dominate that part in a cell.", "known_error": "These weren't checked against measurements, and defect levels in a quenched cell's gap can inflate them. In 99 chalcogenide cells the electronic constant was a median 6% above that of a method in VASP, and the static one 9%.", "electronic_dielectric_constant": 6.18, "static_dielectric_constant": 7.88, "mean_born_charges_e": {"Ge": 2.37, "Se": -1.01, "Te": 0.37}}, "run_times": ["r²SCAN+rVV10 relaxation, perturbation theory with a field and Allen–Feldman sums in our DFT code (100 atoms): 2,567 s on 16 vCPUs (AMD EPYC)."]}